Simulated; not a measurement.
{"title": "Mg(C₅H₅)₂(g) + H* → MgC₅H₅* + C₅H₆(g), at a surface N adatom on H-covered Al₀.₂₅Ga₀.₇₅N(0001)-2×2 with N adatoms", "sort": "exchange with a surface group", "process": "epitaxy on Al₀.₂₅Ga₀.₇₅N from the vapour, or its doping, pretreatment or contamination", "equation": "Mg(C₅H₅)₂(g) + H* → MgC₅H₅* + C₅H₆(g)", "surface": "H-covered Al₀.₂₅Ga₀.₇₅N(0001)-2×2 with N adatoms: the face that ends in Ga, with one adatom over a hollow and one rest atom in each 2×2 unit. Each dangling bond bears H. The site is a surface N atom. In the equation, * marks a group on the surface.", "molecules": ["magnesocene"], "series": [{"series": "exchange with a surface group, as the crystal changes (reaction: Mg(C₅H₅)₂(g) + H* → MgC₅H₅* + C₅H₆(g); face: (0001)-2×2 with N adatoms; cover of the other sites: H; at a surface N adatom)", "what_changes": "the crystal", "here": "Al₀.₂₅Ga₀.₇₅N"}, {"series": "exchange with a surface group, as the face changes (reaction: Mg(C₅H₅)₂(g) + H* → MgC₅H₅* + C₅H₆(g); crystal: Al₀.₂₅Ga₀.₇₅N; cover of the other sites: H)", "what_changes": "the face", "here": "(0001)-2×2 with N adatoms, at a surface N adatom"}], "method": {"slab": "The slab has 8 atomic layers, and was built at the weighted mean of the r²SCAN+rVV10 lattice constants of GaN and AlN. Its atoms are in one fixed random arrangement, apart from the site's, and other arrangements would give other values. Its lowest two layers are held, as is the underside's ending of H on three dangling bonds in four and BF₃ on the fourth. The top's reconstruction and cover were chosen, and weren't tested against others. For this record DFT relaxed all but the 45 held atoms of the slab's 126 (Al₁₂Ga₃₆B₃N₅₁H₁₅F₉), in a periodic cell of 10.94 by 10.94 Å at 120° (1.04 nm²) that is 30 Å high.", "dft": "Plane-wave PAW DFT in our DFT code, with a cutoff of 570 eV (around which the plane waves fade out), a 2×2 mesh of k-points shifted from Γ by 0.5 and 0.5 of a step, Gaussian smearing of 0.02 eV and a dipole correction. Each gas is one molecule in a box, at the same cutoff. Structures were converged on r²SCAN+rVV10's own forces, to 0.03 eV/Å unless a doubt says otherwise, by our optimiser, in which a learned potential only chooses the next point. Each energy is then a single point with a search for lower electronic states, magnetic ones included. The values in HSE06-D3(BJ), rev-vdW-DF2, RPBE and ωB97M-V are such single points on r²SCAN+rVV10's structures, and not those methods' own minima or saddles. RPBE has no dispersion term, so can put a state that dispersion binds, as it does a large adsorbed molecule, far too high.", "search": "Paths were searched with the potential PET-MAD (PET-MAD-S 1.6, learned from r²SCAN without spin), with D3(BJ) added. From 1 choice of reacting atoms it relaxed 112 poses with the bonds half made, tried to climb from 16 of them to saddles, and drove the bonds from 10 other starts, and found 18 paths, repeats included. 5 of the lowest paths were then tried in DFT. The record gives one that runs downhill from the gas if there is one, and otherwise the lowest, preferring those without side reactions. Each saddle has a negative curvature in DFT, and was followed down on both sides. A lower path, or another reaction altogether, may exist. Any barrier between the gas and the path's start wasn't searched for in DFT.", "zero_point_terms": "They are harmonic, from the vibrations of 16 atoms at and around the reacting bonds, with all the others held. Each is for r²SCAN+rVV10's own states, and needn't suit a method whose value is between others. None is given for a value whose free molecule isn't wholly among those atoms.", "warnings": "The optimiser's points go through the program's interface for dynamics, which can warn of a trajectory's energy whenever the search jumps to an unrelated structure. A real change of electronic state at a given structure shows against its single point, and is then listed as a doubt."}, "known_errors": ["This sort of step hasn't been checked against measurements. Where 17 of our saddles' energies from the gas were set against experiments, mostly for small molecules on silicon and metals, r²SCAN+rVV10 was off by 0.38 eV on average (70% of their mean size), and too low in 16. On the same structures the error was 0.30 eV (55%) in rev-vdW-DF2, 0.28 eV (51%) in RPBE.", "In 94 random steps of this kind, a second search with two to four times the tries found a path more than 0.1 eV lower, or one with no barrier, in 6, where barriers averaged 1.0 eV. Six slower ones hadn't ended, and neither search can find a mechanism that wasn't among its routes.", "On our structures, mostly of non-metals, VASP's single points repeated 133 of r²SCAN+rVV10's barriers to 0.008 eV on average (1% of their mean size), and 159 reaction energies to 0.012 eV (1%). A finer k-mesh moved such values by under 0.01 eV on average (under 1%), and by 0.17 eV at most.", "Energies are electronic ones, extrapolated to no smearing, with no zero-point, thermal or entropy terms and no spin–orbit coupling. They hold for this slab and coverage, and the slab's size wasn't varied for this case."], "doubts": ["Some of these results are doubtful; see the notes after them."], "reacting_bonds": {"site_and_mechanism": "the molecule's C atom bonds to the surface group's H atom, and the rest of the molecule stays on the surface", "bonds_to_form": ["C128–H125"], "bonds_to_break": ["Mg127–C128", "N119–H125"], "pairs_that_the_search_drew_together": ["Mg127–N119"], "bonds_free_to_break_or_stay": ["Mg127–C129", "Mg127–C130", "Mg127–C131", "Mg127–C132"]}, "outcome": "One saddle was found on the path. The path's largest rise is from the path's start to the products apart.", "values": [{"quantity": "barrier, for a later part of the step", "definition": "The energy of the saddle less that of the path's start.", "eV": {"r²SCAN+rVV10": 1.36, "HSE06-D3(BJ)": 1.47, "rev-vdW-DF2": 1.21, "RPBE": 1.17, "ωB97M-V": 1.59}, "agreement": "The slab's 4 methods with dispersion span 0.38 eV, or 28% of r²SCAN+rVV10's value.", "zero_point_term_to_add_eV": {"r²SCAN+rVV10": -0.12}}, {"quantity": "saddle's energy from the gas, for a later part of the step", "definition": "The energy of the saddle less that of the reactants apart. It's negative where the saddle lies below the gas's level.", "eV": {"r²SCAN+rVV10": 0.52, "HSE06-D3(BJ)": 0.34, "rev-vdW-DF2": 0.57, "RPBE": 2.05, "ωB97M-V": 0.59}, "agreement": "The slab's 4 methods with dispersion agree on the sign, and span 0.25 eV, or 48% of r²SCAN+rVV10's value. RPBE, without dispersion, has the same sign as r²SCAN+rVV10."}, {"quantity": "reverse barrier, for a part of the step", "definition": "The energy of the saddle less that of the path's end.", "eV": {"r²SCAN+rVV10": 0.52, "HSE06-D3(BJ)": 0.58, "rev-vdW-DF2": 0.55, "RPBE": 0.85, "ωB97M-V": 0.77}, "agreement": "The slab's 4 methods with dispersion span 0.25 eV, or 48% of r²SCAN+rVV10's value.", "zero_point_term_to_add_eV": {"r²SCAN+rVV10": -0.13}}, {"quantity": "largest rise", "definition": "Each method's own largest rise from one state to a later one, between the reactants and the products, among the states that it calculated. In r²SCAN+rVV10 it's from the path's start to the products apart.", "eV": {"r²SCAN+rVV10": 1.54, "HSE06-D3(BJ)": 1.67, "rev-vdW-DF2": 1.21, "RPBE": 2.05, "ωB97M-V": 1.59}, "agreement": "The slab's 4 methods with dispersion span 0.46 eV, or 30% of r²SCAN+rVV10's value.", "zero_point_term_to_add_eV": {"r²SCAN+rVV10": -0.02}}, {"quantity": "reaction energy", "definition": "The energy of the products apart less that of the reactants apart. It's negative where the step releases energy. The surface after was relaxed from this path's end, and may not be in its lowest form.", "eV": {"r²SCAN+rVV10": 0.69, "HSE06-D3(BJ)": 0.53, "rev-vdW-DF2": 0.55, "RPBE": 0.67, "ωB97M-V": 0.59}, "agreement": "The slab's 4 methods with dispersion agree on the sign, and span 0.16 eV, or 23% of r²SCAN+rVV10's value. RPBE, without dispersion, has the same sign as r²SCAN+rVV10."}, {"quantity": "reaction energy before anything leaves", "definition": "The energy of the path's end less that of the reactants apart.", "eV": {"r²SCAN+rVV10": 0.0, "HSE06-D3(BJ)": -0.25, "rev-vdW-DF2": 0.01, "RPBE": 1.2, "ωB97M-V": -0.18}, "agreement": "The slab's 4 methods with dispersion lie on both sides of zero, and span 0.26 eV."}, {"quantity": "desorption energy of what leaves", "definition": "The energy of the products apart less that of the path's end. It includes the surface's relaxation afterwards, and no barrier to it was searched for.", "eV": {"r²SCAN+rVV10": 0.69, "HSE06-D3(BJ)": 0.78, "rev-vdW-DF2": 0.54, "RPBE": -0.53, "ωB97M-V": 0.77}, "agreement": "The slab's 4 methods with dispersion agree on the sign, and span 0.24 eV, or 35% of r²SCAN+rVV10's value. RPBE, without dispersion, has the opposite sign to r²SCAN+rVV10.", "zero_point_term_to_add_eV": {"r²SCAN+rVV10": -0.03}}], "rate_constants": {"about": "log₁₀ of rates in s⁻¹ over one saddle at one site, by harmonic transition-state theory. Each takes its method's energies, and r²SCAN+rVV10's quantum vibrations of the atoms that the zero-point terms cover, with those under 50 cm⁻¹ raised to that. The spread is that of the methods with dispersion. It isn't the whole error, since tunnelling, other paths, anharmonic motion and the other atoms' entropy are left out. None is given where a barrier is too low for the theory, or from a molecule that the method binds by under 3kT. They haven't been checked against measurements, and aren't rates of growth or etching.", "tables": [{"of": "From the path's start over the saddle. The molecule can desorb instead, so this doesn't rank gases by how readily they react. That saddle is only a later part's, and an earlier one may lie higher. The products lie above this saddle, so the whole step can be far slower.", "rates": [{"celsius": 700, "log10_per_second": {"r²SCAN+rVV10": 6.3, "HSE06-D3(BJ)": 5.7, "rev-vdW-DF2": 7.1, "RPBE": null, "ωB97M-V": 5.1}, "spread_in_decades": 2.0}, {"celsius": 900, "log10_per_second": {"r²SCAN+rVV10": 7.4, "HSE06-D3(BJ)": 7.0, "rev-vdW-DF2": 8.1, "RPBE": null, "ωB97M-V": 6.5}, "spread_in_decades": 1.6}, {"celsius": 1100, "log10_per_second": {"r²SCAN+rVV10": 8.2, "HSE06-D3(BJ)": 7.8, "rev-vdW-DF2": 8.8, "RPBE": null, "ωB97M-V": 7.4}, "spread_in_decades": 1.4}]}, {"of": "Backwards from the path's end over the saddle. The molecule can desorb instead, so this doesn't rank gases by how readily they react. That saddle is only a later part's, and an earlier one may lie higher.", "rates": [{"celsius": 700, "log10_per_second": {"r²SCAN+rVV10": 10.2, "HSE06-D3(BJ)": 9.9, "rev-vdW-DF2": 10.0, "RPBE": null, "ωB97M-V": 8.9}, "spread_in_decades": 1.3}, {"celsius": 900, "log10_per_second": {"r²SCAN+rVV10": 10.6, "HSE06-D3(BJ)": 10.3, "rev-vdW-DF2": 10.4, "RPBE": null, "ωB97M-V": 9.5}, "spread_in_decades": 1.1}, {"celsius": 1100, "log10_per_second": {"r²SCAN+rVV10": 10.9, "HSE06-D3(BJ)": 10.6, "rev-vdW-DF2": 10.7, "RPBE": null, "ωB97M-V": 10.0}, "spread_in_decades": 0.9}]}]}, "states": {"about": "All of these are r²SCAN+rVV10's, unless a key names another method. An atom's number is its place in the cell, and a bonded neighbour is any atom within about 1.3 times the sum of the covalent radii, which at a saddle can be a mere contact. Energies count from the surface before the step, with any arriving gas far away. An imaginary wavenumber is from DFT's curvature along a direction that the optimiser's model gave, so its size is a lower limit. Stiff vibrations are the harmonic ones above 1300 cm⁻¹, of the atoms around the reacting bonds alone. A slab's gap and edges are those of the whole thin slab at its k-points, surface states and underside included, so they aren't the material's own. Those points omit Γ, so they can overstate even the slab's gap, and serve only to compare states. Where a molecule has no bound empty level, its LUMO is a state of its box. The dipole is the whole cell's, and is positive where its positive end is on top.", "in_order": [{"state": "the surface before the step", "is": "a minimum", "lengths_Å": {"N119–H125": 1.01}, "stiff_vibrations_per_cm": [3534], "bonded_neighbours_Å": {"N119": "H125 1.01, Al7 1.99, Ga10 2.06, Ga6 2.07", "H125": "N119 1.01"}, "bader_charges_e": {"N119": -1.6, "H125": 0.37}, "gap_eV": {"r²SCAN+rVV10": 3.09, "HSE06-D3(BJ)": 3.93}, "band_edges_from_the_vacuum_eV": {"r²SCAN+rVV10": {"highest_filled": -5.8, "lowest_empty": -2.7}, "HSE06-D3(BJ)": {"highest_filled": -6.28, "lowest_empty": -2.35}}, "dipole_e_Å": 1.46}, {"state": "the arriving gas", "is": "a molecule of MgC₁₀H₁₀", "lengths_Å": {"Mg127–C128": 2.32, "Mg127–C129": 2.32, "Mg127–C130": 2.32, "Mg127–C131": 2.32, "Mg127–C132": 2.32}, "bonded_neighbours_Å": {"Mg127": "10 C at 2.32 to 2.32", "C128": "H133 1.08, C129 1.42, C132 1.42, Mg127 2.32", "C129": "H134 1.08, C128 1.42, C130 1.42, Mg127 2.32", "C130": "H135 1.08, C131 1.42, C129 1.42, Mg127 2.32", "C131": "H136 1.08, C132 1.42, C130 1.42, Mg127 2.32", "C132": "H137 1.08, C131 1.42, C128 1.42, Mg127 2.32"}, "bader_charges_e": {"Mg127": 1.71, "C128": -0.2, "C129": -0.2, "C130": -0.2, "C131": -0.2, "C132": -0.2}, "homo_lumo_gap_eV": {"r²SCAN+rVV10": 5.24, "HSE06-D3(BJ)": 5.38}}, {"state": "the path's start", "is": "a minimum", "energy_eV": -0.84, "lengths_Å": {"C128–H125": 2.74, "Mg127–C128": 3.27, "N119–H125": 1.02, "Mg127–N119": 2.07, "Mg127–C129": 2.56, "Mg127–C130": 2.37, "Mg127–C131": 3.05, "Mg127–C132": 3.51}, "bonded_neighbours_Å": {"N119": "H125 1.02, Al7 1.88, Ga10 2.02, Mg127 2.07", "H125": "N119 1.02", "Mg127": "N119 2.07, H124 2.09, C140 2.35, C130 2.37, C141 2.41, C139 2.44, C142 2.56, C129 2.56, C138 2.58", "C128": "H133 1.08, C129 1.40, C132 1.41", "C129": "H134 1.08, C128 1.40, C130 1.43, Mg127 2.56", "C130": "H135 1.08, C131 1.41, C129 1.43, Mg127 2.37", "C131": "H136 1.08, C130 1.41, C132 1.41", "C132": "H137 1.08, C128 1.41, C131 1.41"}, "bader_charges_e": {"N119": -1.77, "H125": 0.34, "Mg127": 1.71, "C128": -0.06, "C129": -0.15, "C130": -0.26, "C131": -0.12, "C132": -0.14, "sum over the atoms from the gas": 0.1}, "gap_eV": {"r²SCAN+rVV10": 1.93, "HSE06-D3(BJ)": 2.6}, "dipole_e_Å": 0.96, "other_bonds_since_the_reactants": "H124–Mg127 formed, and Ga6–N119 parted"}, {"state": "the saddle", "is": "a saddle", "energy_eV": 0.52, "lengths_Å": {"C128–H125": 1.32, "Mg127–C128": 3.04, "N119–H125": 1.53, "Mg127–N119": 2.09, "Mg127–C129": 2.47, "Mg127–C130": 2.56, "Mg127–C131": 3.27, "Mg127–C132": 3.55}, "angles_deg": {"Mg127–C128–H125": 46, "N119–H125–C128": 167}, "imaginary_wavenumber_per_cm": 986, "bonded_neighbours_Å": {"N119": "Al7 2.03, Ga10 2.04, Ga6 2.15, Mg127 2.09", "H125": "C128 1.32", "Mg127": "N119 2.09, C141 2.41, C142 2.42, C140 2.42, C139 2.43, C138 2.43, C129 2.47, C130 2.56", "C128": "H133 1.08, H125 1.32, C132 1.45, C129 1.45", "C129": "H134 1.08, C130 1.39, C128 1.45, Mg127 2.47", "C130": "H135 1.08, C129 1.39, C131 1.44, Mg127 2.56", "C131": "H136 1.08, C132 1.37, C130 1.44", "C132": "H137 1.08, C131 1.37, C128 1.45"}, "bader_charges_e": {"N119": -1.86, "H125": 0.29, "Mg127": 1.71, "C128": -0.16, "C129": -0.17, "C130": -0.17, "C131": -0.07, "C132": -0.07}, "gap_eV": {"r²SCAN+rVV10": 2.63, "HSE06-D3(BJ)": 3.38}, "dipole_e_Å": 1.4}, {"state": "the path's end", "is": "a minimum", "energy_eV": 0.0, "lengths_Å": {"C128–H125": 1.1, "Mg127–C128": 3.66, "N119–H125": 3.38, "Mg127–N119": 1.96, "Mg127–C129": 2.65, "Mg127–C130": 2.8, "Mg127–C131": 3.8, "Mg127–C132": 4.21}, "bonded_neighbours_Å": {"N119": "Mg127 1.96, Al7 1.99, Ga10 2.02, Ga6 2.06", "H125": "C128 1.10", "Mg127": "N119 1.96, C140 2.35, C141 2.37, C139 2.37, C142 2.42, C138 2.42, C129 2.65", "C128": "H133 1.10, H125 1.10, C132 1.49, C129 1.49", "C129": "H134 1.08, C130 1.36, C128 1.49, Mg127 2.65", "C130": "H135 1.08, C129 1.36, C131 1.45", "C131": "H136 1.08, C132 1.35, C130 1.45", "C132": "H137 1.08, C131 1.35, C128 1.49"}, "bader_charges_e": {"N119": -1.97, "H125": 0.08, "Mg127": 1.7, "C128": 0.0, "C129": -0.16, "C130": -0.1, "C131": -0.03, "C132": -0.06}, "gap_eV": {"r²SCAN+rVV10": 2.88, "HSE06-D3(BJ)": 3.73}, "dipole_e_Å": 1.72}, {"state": "the surface after the step", "is": "a minimum", "lengths_Å": {"Mg127–N119": 1.93}, "bonded_neighbours_Å": {"N119": "Mg127 1.93, Al7 1.98, Ga10 2.04, Ga6 2.05", "Mg127": "N119 1.93, C140 2.30, C141 2.30, C139 2.31, C142 2.31, C138 2.31"}, "bader_charges_e": {"N119": -2.0, "Mg127": 1.69}, "gap_eV": {"r²SCAN+rVV10": 3.01, "HSE06-D3(BJ)": 3.85}, "band_edges_from_the_vacuum_eV": {"r²SCAN+rVV10": {"highest_filled": -5.7, "lowest_empty": -2.69}, "HSE06-D3(BJ)": {"highest_filled": -6.18, "lowest_empty": -2.34}}, "dipole_e_Å": 1.5}, {"state": "the leaving gas", "is": "a molecule of C₅H₆", "lengths_Å": {"C128–H125": 1.1}, "bonded_neighbours_Å": {"H125": "C128 1.10", "C128": "H125 1.10, H133 1.10, C129 1.50, C132 1.50", "C129": "H134 1.08, C130 1.35, C128 1.50", "C130": "H135 1.08, C129 1.35, C131 1.46", "C131": "H136 1.08, C132 1.35, C130 1.46", "C132": "H137 1.08, C131 1.35, C128 1.50"}, "bader_charges_e": {"H125": 0.03, "C128": 0.02, "C129": -0.05, "C130": -0.04, "C131": -0.04, "C132": -0.05}, "homo_lumo_gap_eV": {"r²SCAN+rVV10": 4.15, "HSE06-D3(BJ)": 5.0}}]}, "structures": {"about": "Positions in Å of the reacting groups and the atoms that hold them, with the vacuum along +z. The slab is periodic in its plane, so two bonded atoms may be printed a cell apart. The minima and saddles are r²SCAN+rVV10's.", "the path's start": "Ga6 3.64 3.16 16.07; Al7 1.07 4.81 16.38; Ga10 3.49 6.25 16.58; N119 2.26 5.22 17.79; H124 0.92 7.88 17.83; H125 2.66 4.55 18.45; Mg127 1.38 6.41 19.24; C128 4.53 5.90 19.94; C129 3.48 6.42 20.70; C130 3.13 7.70 20.18; C131 4.00 7.97 19.10; C132 4.85 6.85 18.94; H133 5.02 4.95 20.08; H134 3.04 5.95 21.57; H135 2.46 8.42 20.64; H136 4.11 8.94 18.63; H137 5.74 6.78 18.33; C138 -0.27 4.50 19.81; C139 0.49 4.88 20.93; C140 0.17 6.23 21.24; C141 -0.77 6.69 20.29; C142 -1.05 5.61 19.41; H143 -0.26 3.53 19.34; H144 1.18 4.25 21.47; H145 0.57 6.80 22.07; H146 -1.24 7.66 20.29; H147 -1.85 5.59 18.68", "the saddle": "Ga6 3.53 3.36 16.43; Al7 1.11 4.76 16.34; Ga10 3.53 6.21 16.39; N119 2.65 4.89 17.66; H124 1.08 7.64 17.87; H125 3.68 5.00 18.79; Mg127 1.52 5.74 19.20; C128 4.49 5.40 19.75; C129 3.48 5.81 20.71; C130 3.21 7.15 20.50; C131 4.15 7.66 19.54; C132 4.96 6.62 19.15; H133 5.14 4.54 19.92; H134 3.01 5.16 21.43; H135 2.48 7.75 21.03; H136 4.21 8.69 19.21; H137 5.80 6.67 18.47; C138 -0.25 4.11 19.56; C139 0.50 4.19 20.76; C140 0.33 5.49 21.30; C141 -0.50 6.22 20.42; C142 -0.86 5.37 19.35; H143 -0.34 3.23 18.93; H144 1.08 3.39 21.19; H145 0.77 5.86 22.21; H146 -0.82 7.25 20.56; H147 -1.60 5.60 18.60", "the path's end": "Ga6 3.53 3.36 16.44; Al7 1.13 4.77 16.35; Ga10 3.52 6.19 16.38; N119 2.67 4.83 17.60; H124 1.06 7.82 17.86; H125 5.48 6.05 19.02; Mg127 1.95 5.28 19.37; C128 5.28 6.68 19.90; C129 4.04 6.29 20.64; C130 3.23 7.37 20.72; C131 3.85 8.50 20.04; C132 5.05 8.12 19.57; H133 6.17 6.55 20.53; H134 3.91 5.33 21.13; H135 2.28 7.42 21.25; H136 3.41 9.48 19.96; H137 5.76 8.75 19.05; C138 -0.01 3.89 19.66; C139 0.88 3.66 20.73; C140 0.98 4.87 21.47; C141 0.17 5.84 20.83; C142 -0.44 5.23 19.71; H143 -0.29 3.15 18.92; H144 1.36 2.72 20.97; H145 1.56 5.01 22.37; H146 0.01 6.86 21.16; H147 -1.14 5.71 19.04"}, "notes_on_the_results": {"doubts": ["At the path's start Mg127–C128 parted already. No saddle was located for that, and one may lie higher.", "The path starts where Mg127–C131 and Mg127–C132 parted already. No path up to there was converged, so a higher saddle may come first."]}, "run_times": ["relaxations with the learned potential PET-MAD and D3(BJ) (126 atoms): 65 s on 8 vCPUs (AMD EPYC).", "search for the step's paths with the learned potential PET-MAD and D3(BJ) (147 atoms): 2,719 s on 16 vCPUs (Intel Xeon).", "r²SCAN+rVV10 relaxation in our DFT code, with the learned potential PET-MAD choosing the steps, 5 runs (126 to 147 atoms): 65 to 267 s each on 16 vCPUs (AMD EPYC).", "r²SCAN+rVV10 single point in our DFT code, with a search for lower electronic states, 8 runs (126 to 147 atoms): 128 to 382 s each on 16 vCPUs (AMD EPYC, Intel Xeon).", "r²SCAN+rVV10 relaxation of a molecule in our DFT code, with the learned potential PET-MAD choosing the steps, 2 runs (11 to 21 atoms): 36 to 51 s each on 8 vCPUs (AMD EPYC).", "r²SCAN+rVV10 single point of a molecule in our DFT code, with a search for lower electronic states, 2 runs (11 to 21 atoms): 54 to 59 s each on 8 vCPUs (AMD EPYC).", "r²SCAN+rVV10 search for saddles and their ends in our DFT code, with the learned potential PET-MAD choosing the steps, 3 runs (147 atoms): 1,678 to 3,552 s each on 16 vCPUs (AMD EPYC).", "rev-vdW-DF2 single point of a molecule in our DFT code, with a search for lower electronic states, 2 runs (11 to 21 atoms): 28 to 33 s each on 8 vCPUs (AMD EPYC).", "RPBE single point of a molecule in our DFT code, with a search for lower electronic states, 2 runs (11 to 21 atoms): 17 to 18 s each on 8 vCPUs (AMD EPYC).", "HSE06-D3(BJ) single point of a molecule in our DFT code, with a search for lower electronic states (21 atoms): 14 s on one H200.", "ωB97M-V single point of a molecule in our DFT code, with a search for lower electronic states (21 atoms): 17 s on one H200.", "HSE06-D3(BJ) single point of a molecule in our DFT code, with a search for lower electronic states (11 atoms): 36 s on 8 vCPUs (AMD EPYC).", "ωB97M-V single point of a molecule in our DFT code, with a search for lower electronic states (11 atoms): 103 s on 8 vCPUs (AMD EPYC).", "rev-vdW-DF2 single point in our DFT code, with a search for lower electronic states (126 atoms): 127 s on 16 vCPUs (AMD EPYC).", "RPBE single point in our DFT code, with a search for lower electronic states (126 atoms): 105 s on 16 vCPUs (AMD EPYC).", "HSE06-D3(BJ) single point in our DFT code, with a search for lower electronic states (126 atoms): 24 s on one H200.", "ωB97M-V single point in our DFT code, with a search for lower electronic states (126 atoms): 74 s on one H200.", "rev-vdW-DF2 single points on 4 structures in our DFT code, with a search for lower electronic states (147 atoms): 526 s on 16 vCPUs (AMD EPYC).", "RPBE single points on 4 structures in our DFT code, with a search for lower electronic states (147 atoms): 485 s on 16 vCPUs (AMD EPYC).", "HSE06-D3(BJ) single points on 4 structures in our DFT code, with a search for lower electronic states (147 atoms): 108 s on one H200.", "ωB97M-V single points on 4 structures in our DFT code, with a search for lower electronic states (147 atoms): 295 s on one H200.", "r²SCAN+rVV10 force constants by finite differences in our DFT code, 5 runs (126 to 147 atoms): 522 to 2,253 s each on 16 vCPUs (AMD EPYC).", "r²SCAN+rVV10 force constants by finite differences in our DFT code, 2 runs (11 to 21 atoms): 352 to 369 s each on 8 vCPUs (AMD EPYC)."]}